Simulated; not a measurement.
{"film": "amorphous GeS₂", "guest": "Ir", "charge": "+1", "method": "Plane-wave PAW DFT in our DFT code, at Γ, in fixed periodic cells with one added atom of the guest. Many starts were proposed by a learned potential, and r²SCAN found every structure here, with a cutoff of 330 eV, coarse grids and a held total spin. Energies are single points at those structures, with a free spin and the program's search for lower electronic states, in r²SCAN, r²SCAN+rVV10 and PBEsol at 570 eV, and in HSE06 and DD-PBE0 at 510 eV. (The cutoffs are smooth, and the program's warnings quote their upper ends, 10% higher.) Another method may prefer another site, spin or path than r²SCAN's. DD-PBE0 is PBE0 with 1/ε∞ of exact exchange, here 0.23. A full shell with a wide gap was tested for a magnetic state only in r²SCAN. There is no spin–orbit coupling, and no thermal or zero-point term. A cell's highest filled and lowest empty Kohn–Sham levels are given where they lie at the guest, shifted for its images, which can put them outside the gap.", "cells": "The film is modelled by 6 periodic cells, with no surface, which were chosen from 10 for a low energy and a wide gap. First a learned NEP potential quenched them from the melt at a median rate of about 0.5 K/ps under 0.3 GPa, and the learned PET-MAD-S 1.6 annealed those. r²SCAN, in an earlier build of our DFT code, then aged each by keeping whichever of over 100 local disturbances lowered it, and r²SCAN+rVV10 relaxed it to zero stress. This record uses 2 of them. ", "check_against_measurements": "This film and charge haven't been checked. In the method's main check, which it missed, singly charged ions' barriers in SiO₂ and As₂Se₃ were about a quarter too low. Six looser comparisons were from 56% too low to 31% too high, and four disputed or doubtful measurements were missed by factors of 2 to 9.", "known_errors": "Cells' barriers scatter by a median 21% of their mean. A missed chain leaves a barrier too high, and a missed site too low. Searched twice as hard from another seed, 11 barriers under 2.8 eV moved by a mean of 7% (37% at worst). Higher ones are usually too high: 11 moved by a mean of 12% (39% at worst), mostly downwards. The RPA, at r²SCAN's structures, differed from 113 full shells' barriers by a mean of 4%, and VASP's r²SCAN from 14 barriers by 1%. In cells four times as large, 9 barriers at charge +1 moved by a mean of 1.4%, and 3 other saddles weren't found again. Real films have rarer and deeper traps, and other defects, than a few small cells do.", "film_alone": {"atoms_in_a_cell": {"Ge": 34, "S": 68}, "density_g_per_cm3": 2.77, "r²SCAN_permittivity_at_Γ_as_a_median_of_three_cells": {"static": 6.29, "optical": 4.33}, "flaws_summed_over_these_cells": {"Ge with 2 bonds": 3, "Ge with 3 bonds": 2}}, "definitions": "A cell's barrier is the highest top on the lowest chain of hops found that takes the guest from its lowest site to a site at least 10 Å away, and counts from the lowest site. The search, in r²SCAN, pulled the guest from the low sites in many directions, ran elastic bands between some of them, converged the saddles that mattered, and relaxed to both sides of each. The other methods were run only at the first site and r²SCAN's one or two highest tops, so they can miss their own highest. It's that atom's own barrier, with no field and no other defect. The charge is the whole cell's, and the barrier has no correction for its images. The film's strain energy is that of its atoms as they stand, with the guest taken away, over the untouched film. Its lasting change compares the last site with the first, each emptied and relaxed. Two of the film's atoms count as bonded up to 0.33 Å over their covalent radii's sum, unless both are Si, Ge, B or P and they share two or more N, O or C neighbours. A bond is listed as broken or made only if their distance also changes by over 0.5 Å, and a metal's contacts with metals, Si or Ge aren't listed.", "this_charge's_mean_energy_over_the_stablest_at_mid-gap_eV": {"r²SCAN": 0.78, "HSE06": 0.62}, "mean_barrier_eV": {"r²SCAN": 2.9, "r²SCAN+rVV10": 2.87, "PBEsol": 2.93, "HSE06": 3.09, "DD-PBE0": 3.07}, "methods_spread_percent_of_r²SCAN's": 8, "methods_agree_on_the_cells'_order": true, "rates": {"about": "log₁₀ of the rate a second of such a move, from each method's mean barrier, with an assumed prefactor of 10¹³ a second, no field, and the film and the charge unchanged. An error of 0.2 eV is 1.5 powers of ten at 400 °C.", "100 °C": {"r²SCAN": -26.2, "r²SCAN+rVV10": -25.8, "PBEsol": -26.6, "HSE06": -28.7, "DD-PBE0": -28.5, "r²SCAN's_slowest_and_fastest_cells": [-30.3, -22.0]}, "400 °C": {"r²SCAN": -8.7, "r²SCAN+rVV10": -8.5, "PBEsol": -8.9, "HSE06": -10.1, "DD-PBE0": -10.0, "r²SCAN's_slowest_and_fastest_cells": [-11.0, -6.4]}}, "by_cell": {"cell 1": {"search": "7 paths that a learned potential proposed, 510 pulls (186 of them drawing together atoms of the film that had lost a bond) and 19 bands met 392 sites and 52 converged saddles, in 28,320 force calls, of which the last 7,708 gained little or nothing.", "barrier_eV": {"r²SCAN": 3.21, "r²SCAN+rVV10": 3.17, "PBEsol": 3.21, "HSE06": 3.4, "DD-PBE0": 3.38}, "r²SCAN": {"lowest_site": {"film's_bonds_changed": {"broken": {"Ge–S": 4}, "made": {"Ge–S": 4}}, "neighbours_Å": "S 2.38, Ge 2.39, S 2.40, S 2.48, S 2.49, Ge 2.50", "guest's_Bader_charge_e": 0.12, "cell's_moment_μB": 0, "film's_strain_energy_eV": 2.63, "atoms_within_3.6_Å_of_the_guest_xyz": "S 0.86 1.59 -1.55; Ge 2.10 -1.09 -0.31; S -0.89 -2.00 0.97; S -1.08 -0.86 -2.05; S -1.83 1.46 0.84; Ge 1.16 1.06 1.95; Ge -1.75 -2.79 -1.03"}, "highest_top": {"distance_from_the_lowest_site_Å": 1.7, "film's_bonds_changed_since_then": {"broken": {"Ge–S": 4}, "made": {"Ge–S": 3}}, "neighbours_Å": "Ge 2.29, S 2.31, S 2.32, S 2.41, Ge 2.61", "guest's_Bader_charge_e": 0.01, "cell's_moment_μB": 0, "highest_filled_level": {"share_on_the_guest": 0.29}, "film's_strain_energy_eV": 4.63, "atoms_within_3.6_Å_of_the_guest_xyz": "Ge 0.61 0.73 2.08; S 1.47 -1.78 -0.15; S -1.82 1.43 -0.02; S -0.05 0.21 -2.40; Ge 1.76 1.41 -1.32; Ge 1.64 -1.35 -2.31; S -1.83 -2.56 -1.13"}, "hops": [{"top_eV": 2.89, "neighbours_at_the_top_Å": "S 2.21, Ge 2.33, S 2.42, S 2.47, Ge 2.60", "next_site_eV": 1.73, "neighbours_there_Å": "Ge 2.30, S 2.32, S 2.39, S 2.44, S 2.60, Ge 2.63", "guest_moves_Å": 1.2, "film's_largest_move_Å": 1.9, "lesser_sites_passed": 2}, {"top_eV": 3.21, "neighbours_at_the_top_Å": "Ge 2.29, S 2.31, S 2.32, S 2.41, Ge 2.61", "next_site_eV": 1.33, "neighbours_there_Å": "S 2.31, S 2.34, S 2.36, S 2.37, Ge 2.44", "guest_moves_Å": 4.0, "film's_largest_move_Å": 3.0, "lesser_sites_passed": 7}, {"top_eV": 3.06, "neighbours_at_the_top_Å": "S 2.17, S 2.21, Ge 2.37, S 2.66", "next_site_eV": 0.83, "neighbours_there_Å": "S 2.32, S 2.33, S 2.37, Ge 2.39, S 2.45", "guest_moves_Å": 7.2, "film's_largest_move_Å": 2.3, "lesser_sites_passed": 17}, {"top_eV": 2.88, "top_is": "the highest point of a pull or a band, as no saddle converged", "neighbours_at_the_top_Å": "Ge 2.32, S 2.35, S 2.37, S 2.45, Ge 2.60, S 2.85", "next_site_eV": 1.36, "neighbours_there_Å": "S 2.27, S 2.27, S 2.34, Ge 2.45, S 2.62", "guest_moves_Å": 0.8, "film's_largest_move_Å": 1.7}, {"top_eV": 2.77, "neighbours_at_the_top_Å": "S 2.33, S 2.34, S 2.41, Ge 2.48, Ge 2.70, S 2.80", "next_site_eV": 0.78, "neighbours_there_Å": "S 2.29, S 2.31, Ge 2.39, Ge 2.39", "guest_moves_Å": 0.7, "film's_largest_move_Å": 1.9, "lesser_sites_passed": 1}, {"top_eV": 2.91, "neighbours_at_the_top_Å": "S 2.18, S 2.26, Ge 2.31", "next_site_eV": 2.57, "neighbours_there_Å": "S 2.22, S 2.30, Ge 2.39, S 2.41", "guest_moves_Å": 2.2, "film's_largest_move_Å": 1.0, "lesser_sites_passed": 1}], "film's_bonds_changed_at_the_end": {"broken": {"Ge–S": 6}, "made": {"Ge–S": 6}}, "lasting_change_in_the_film_eV": 0.8}}, "cell 2": {"search": "10 paths that a learned potential proposed, 157 pulls (39 of them drawing together atoms of the film that had lost a bond) and 8 bands met 180 sites and 36 converged saddles, in 10,297 force calls, of which the last 4,176 gained little or nothing.", "barrier_eV": {"r²SCAN": 2.59, "r²SCAN+rVV10": 2.57, "PBEsol": 2.65, "HSE06": 2.77, "DD-PBE0": 2.76}, "r²SCAN": {"lowest_site": {"film's_bonds_changed": {"broken": {"Ge–S": 2}, "made": {"Ge–S": 2}}, "neighbours_Å": "S 2.30, Ge 2.34, Ge 2.38, S 2.40, S 2.54", "guest's_Bader_charge_e": -0.03, "cell's_moment_μB": 0, "lowest_empty_level": {"share_on_the_guest": 0.25}, "film's_strain_energy_eV": 2.87, "atoms_within_3.6_Å_of_the_guest_xyz": "S 2.26 0.30 -0.31; Ge 0.26 0.66 2.23; Ge 0.49 -2.03 1.14; S -2.29 -0.45 0.57; S -0.03 1.51 -2.04; Ge 2.02 2.24 -1.25"}, "highest_top": {"distance_from_the_lowest_site_Å": 8.2, "film's_bonds_changed_since_then": {"broken": {"Ge–S": 2}, "made": {"Ge–S": 1}}, "neighbours_Å": "S 2.22, S 2.26, Ge 2.39", "guest's_Bader_charge_e": 0.22, "cell's_moment_μB": 0, "lowest_empty_level": {"share_on_the_guest": 0.42}, "film's_strain_energy_eV": 2.64, "atoms_within_3.6_Å_of_the_guest_xyz": "S -0.57 -2.15 0.00; S 2.14 0.58 -0.45; Ge -0.82 0.35 -2.22; S -2.55 0.16 1.76; S -2.85 0.57 -1.36; Ge 1.23 -3.16 -0.74; S 0.30 2.19 -2.74"}, "hops": [{"top_eV": 1.96, "neighbours_at_the_top_Å": "Ge 2.35, Ge 2.36, S 2.40, S 2.41, S 2.63, S 2.86", "next_site_eV": 1.16, "neighbours_there_Å": "S 2.30, Ge 2.34, Ge 2.36, S 2.40, S 2.47", "guest_moves_Å": 1.9, "film's_largest_move_Å": 0.9, "lesser_sites_passed": 2}, {"top_eV": 2.16, "top_is": "the highest point of a pull or a band, as no saddle converged", "neighbours_at_the_top_Å": "S 2.21, S 2.27, S 2.29, Ge 2.52", "next_site_eV": 1.34, "neighbours_there_Å": "S 2.27, S 2.29, S 2.30, S 2.33", "guest_moves_Å": 1.5, "film's_largest_move_Å": 0.7}, {"top_eV": 1.87, "neighbours_at_the_top_Å": "S 2.21, S 2.29, S 2.34, S 2.76", "next_site_eV": 1.01, "neighbours_there_Å": "S 2.24, S 2.28, S 2.33, S 2.35", "guest_moves_Å": 3.2, "film's_largest_move_Å": 1.5, "lesser_sites_passed": 2}, {"top_eV": 2.53, "top_is": "the highest point of a pull or a band, as no saddle converged", "neighbours_at_the_top_Å": "S 2.16, S 2.18, S 2.45, S 3.03", "next_site_eV": 1.79, "neighbours_there_Å": "S 2.21, Ge 2.35, S 2.36, S 2.36", "guest_moves_Å": 2.1, "film's_largest_move_Å": 1.0}, {"top_eV": 2.59, "neighbours_at_the_top_Å": "S 2.22, S 2.26, Ge 2.39", "next_site_eV": 1.71, "neighbours_there_Å": "S 2.30, S 2.35, S 2.38, S 2.44", "guest_moves_Å": 2.3, "film's_largest_move_Å": 1.6, "lesser_sites_passed": 3}, {"top_eV": 2.32, "top_is": "the highest point of a pull or a band, as no saddle converged", "neighbours_at_the_top_Å": "S 2.22, S 2.23, S 2.42, S 2.55", "next_site_eV": 1.8, "neighbours_there_Å": "S 2.22, S 2.23, S 2.27, S 2.43", "guest_moves_Å": 2.2, "film's_largest_move_Å": 1.2, "lesser_sites_passed": 1}], "film's_bonds_changed_at_the_end": {"broken": {"Ge–S": 1}, "made": {"Ge–S": 1}}, "lasting_change_in_the_film_eV": 0.0}}}, "doubts": ["Some of these results are doubtful; see the notes after them."], "notes_on_the_results": {"doubts": ["At the lowest site in cell 1, the guest binds to or undoes a flaw of the cell's own (Ge with 2 bonds), which may hold some of the charge, and may be rarer in a real film.", "In cell 1 the guest leaves the film damaged, so a lower way probably exists, which may be a collective one.", "At the lowest site in cell 2, the guest binds to or undoes a flaw of the cell's own (Ge with 3 bonds), which may hold some of the charge, and may be rarer in a real film."]}, "run_times": ["further relaxations at one charge, in r²SCAN at the searches' cutoff, in our DFT code, 2 runs (103 atoms): 132 to 148 s each on one H100.", "a stretch of the search for hops, in r²SCAN at the searches' cutoff, in our DFT code, 5 runs (103 atoms): 476 to 1,929 s each on one H100.", "searches for saddles and their ends with a learned potential, and not DFT, 4 runs (103 atoms): 564 to 744 s each on one shared H100.", "saddles from proposed paths, in r²SCAN at the searches' cutoff, in our DFT code, 2 runs (103 atoms): 291 to 307 s each on one H100.", "bands that could complete a lower chain, in r²SCAN at the searches' cutoff, in our DFT code, 2 runs (103 atoms): 52 to 85 s each on one H100.", "single points in r²SCAN, with the search for lower states, in our DFT code, 8 runs (102 to 103 atoms): 275 to 1,872 s each on 8 vCPUs (AMD EPYC 9755, Intel Xeon 6975P-C).", "single points in r²SCAN, then r²SCAN+rVV10, then PBEsol, with the search for lower states, in our DFT code, 6 runs (103 atoms): 413 to 832 s each on 8 vCPUs (AMD EPYC 9755, Intel Xeon 6975P-C).", "single points in HSE06, then DD-PBE0, with the search for lower states, in our DFT code, 6 runs (103 atoms): 39 to 76 s each on one H100.", "relaxations of the film with the guest taken out, in r²SCAN at the searches' cutoff, in our DFT code, 2 runs (102 atoms): 355 to 479 s each on 4 vCPUs (AMD EPYC 9755)."]}